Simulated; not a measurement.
{"formula": "SiTe2", "space_group": "Ibam", "property": "dielectric response", "method": {"name": "r²SCAN perturbation theory for the field, and r²SCAN+rVV10 finite displacements for the vibrations, at 0 K", "program": "dft", "known_error": "In our tests against measurements, in r²SCAN, electronic permittivities of main-group and closed-shell compounds were typically 4% too high (65 crystals), and static ones under 20 were 4% off (85, mostly measured at room temperature)."}, "notes": ["In our tests on crystals that have gaps under 1.5 eV and no Pb or Bi, the electronic permittivity was up to 40% off.", "The indices and the reflectance, at normal incidence, hold well below the gap and above the vibrations, and the polarisability is by Clausius and Mossotti's relation. A single permittivity is a mean over directions, and the single index and the reflectance follow from the mean electronic permittivity. The principal indices are listed lowest first, and the birefringence is their spread.", "Tensors have x along a and y in the plane of a and b, and a Born tensor is that of the atom at its site's listed position, with a row for each direction of the field.", "The listed frequencies are harmonic, at Γ and transverse, with each degenerate set given once. Stability away from Γ wasn't calculated.", "The remaining notes are on the crystal's structure and ground state.", "The ground state's two gaps alone don't show whether spin–orbit coupling has inverted the bands.", "With spin–orbit coupling a gap in r²SCAN+rVV10 is usually too narrow, unless the bands are inverted, so it needn't be nearer the real one than the gap without."], "caution": "Some of these results are doubtful; see the notes after them.", "values": {"static_permittivity": 8.89, "electronic_permittivity": 7.57, "ionic_permittivity": 1.32, "refractive_index": 2.75, "principal_refractive_indices": [2.448, 2.621, 3.138], "birefringence": 0.69, "reflectance_below_the_gap": 0.218, "electronic_polarisability_Å3_per_formula_unit": 17.0, "static_permittivity_tensor": [[6.48, 0, 0], [0, 7.12, 0], [0, 0, 13.1]], "electronic_permittivity_tensor": [[5.99, 0, 0], [0, 6.87, 0], [0, 0, 9.85]], "born_charges_e": [{"site": "Si", "mean": 2.29, "tensor": [[1.43, 0, 0], [0, 1.17, 0], [0, 0, 4.26]]}, {"site": "Te", "mean": -1.14, "tensor": [[-0.71, -0.09, 0], [-0.3, -0.59, 0], [0, 0, -2.13]]}], "infrared_active_frequencies_cm-1": [71, 84, 325, 354, 383], "permittivity_that_each_adds": [0.08, 0.02, 1.07, 0.07, 0.08], "other_optical_frequencies_cm-1": [45, 63, 78, 79, 126, 137, 160, 294, 311, 411], "highest_polar_longitudinal_frequency_cm-1": 391}, "structure": {"cell": {"a": 6.791, "b": 9.486, "c": 6.438}, "sites": [["Si", "4a", 0, 0, 0.25], ["Te", "8j", 0.2185, 0.1326, 0]], "relaxed_in": "r²SCAN+rVV10", "starting_structure": "a calculated one from the Alexandria database"}, "ground_state": {"method": "r²SCAN+rVV10", "program": "dft", "energy_above_hull_meV_per_atom": 32, "magnetic_order": "none"}, "notes_on_the_results": {"notes": ["The least direct gap is only 0.43 eV in r²SCAN+rVV10, whose gaps are usually too narrow, so the electronic permittivity and the figures that grow with it may be too large. In our tests r²SCAN's ε∞ was 7% above measurement in GaAs, but 29% in Cu₂O, whose band edge has d states.", "Of the 1.32 that the ions add to the mean permittivity, 1.07 comes from the vibration at 325 cm⁻¹ (kinetic energy 90% Si). The polar vibrations' mean frequency, weighted by what each adds and taken over inverse squares, is 212 cm⁻¹.", "The lowest optical vibration's kinetic energy is 100% Te, and the highest one's 93% Si.", "Spin–orbit coupling may invert the bands, and these values, which leave it out, could then be far off.", "The structure's symmetry forbids piezoelectricity.", "The remaining notes are on the crystal's structure and ground state.", "The crystal's relaxation moved far from the starting structure.", "The crystal lies 32 meV per atom above another structure of this formula, one built by analogy with a form of SiS₂, in space group P2_1/c, whose strongest bonds, judged by their lengths, form a three-dimensional network.", "In r²SCAN+rVV10, a gap as narrow as this crystal's is often half the real one, or less."]}, "run_times": {"this_property": ["r²SCAN+rVV10 finite-difference Γ-point phonons with their ground state (6 atoms, 192 k-points): 25 s on 16 vCPUs (AMD EPYC).", "r²SCAN DFPT permittivity and Born charges with their ground state (6 atoms, 192 k-points, further k-points of its own for the field's response): 43 s on 16 vCPUs (AMD EPYC).", "Together these used 18 vCPU-minutes."]}}